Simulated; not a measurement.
{"formula": "Li4AlNbO6", "space_group": "C2", "property": "electric field gradients and quadrupole couplings", "method": {"name": "r²SCAN", "program": "dft", "known_error": "In our tests on 74 crystals, 83 quadrupole couplings of various elements lay typically 10% from the measured ones, and within 25% four times in five, though small ones can be far off."}, "notes": ["The gradients are for atoms at rest. Vzz is the tensor's principal value of largest size. A coupling is the size of eQVzz/h, for the isotope's tabulated quadrupole moment Q (Stone, IAEA, INDC(NDS)-0833, 2021). A site's number counts its element's sites in the structure's order.", "The remaining notes are on the crystal's structure and ground state.", "In a wide-gap oxide of Ti, V, Nb, Ta, Mo or W, the gap in r²SCAN is typically 0 to 15% below the measured edge of absorption, by our tests."], "values": {"sites": {"Li1": {"Vzz_1e21_V_per_m2": 0.039, "asymmetry": 0.37, "isotope": "7Li", "quadrupole_coupling_size_MHz": 0.038, "highest_NQR_line_MHz": 0.019}, "Li2": {"Vzz_1e21_V_per_m2": 0.102, "asymmetry": 0.51, "isotope": "7Li", "quadrupole_coupling_size_MHz": 0.099, "highest_NQR_line_MHz": 0.052}, "Li3": {"Vzz_1e21_V_per_m2": -0.088, "asymmetry": 0.12, "isotope": "7Li", "quadrupole_coupling_size_MHz": 0.085, "highest_NQR_line_MHz": 0.043}, "Li4": {"Vzz_1e21_V_per_m2": -0.024, "asymmetry": 0.47, "isotope": "7Li", "quadrupole_coupling_size_MHz": 0.024, "highest_NQR_line_MHz": 0.012}, "Al": {"Vzz_1e21_V_per_m2": -0.169, "asymmetry": 0.46, "Vzz_axis": "at 48° to its shortest bond (to O)", "isotope": "27Al", "quadrupole_coupling_size_MHz": 0.599, "highest_NQR_line_MHz": 0.173}, "Nb": {"Vzz_1e21_V_per_m2": 4.52, "asymmetry": 0.3, "isotope": "93Nb", "quadrupole_coupling_size_MHz": 34.9, "highest_NQR_line_MHz": 5.78}, "O1": {"Vzz_1e21_V_per_m2": 1.45, "asymmetry": 0.8, "isotope": "17O", "quadrupole_coupling_size_MHz": 0.897, "highest_NQR_line_MHz": 0.245}, "O2": {"Vzz_1e21_V_per_m2": -1.32, "asymmetry": 0.68, "isotope": "17O", "quadrupole_coupling_size_MHz": 0.818, "highest_NQR_line_MHz": 0.228}, "O3": {"Vzz_1e21_V_per_m2": -1.41, "asymmetry": 0.54, "isotope": "17O", "quadrupole_coupling_size_MHz": 0.87, "highest_NQR_line_MHz": 0.248}}}, "structure": {"cell": {"a": 5.05, "b": 8.753, "c": 5.076, "beta": 109.28}, "sites": [["Li", "2a", 0, 0, 0], ["Li", "2a", 0, 0.3185, 0], ["Li", "2a", 0, 0.6783, 0], ["Li", "2b", 0, 0.1619, 0.5], ["Al", "2b", 0, 0.8299, 0.5], ["Nb", "2b", 0, 0.4956, 0.5], ["O", "4c", 0.2176, 0.6676, 0.7291], ["O", "4c", 0.2386, 0.839, 0.2745], ["O", "4c", 0.2466, 0.9808, 0.7255]], "relaxed_in": "r²SCAN", "starting_structure": "a calculated one from the Open Quantum Materials Database"}, "ground_state": {"method": "r²SCAN", "program": "dft", "energy_above_hull_meV_per_atom": 33, "magnetic_order": "none"}, "notes_on_the_results": {"notes": ["By Löwdin's projections, Al's p orbital along the axis of Vzz holds 0.46 electrons, and the two across it 0.46 each on average. These counts move charge from anions to cations, so they compare only between sites with like neighbours, and to about 0.03 electron. In our tests an imbalance of under 0.2 electron followed the gradient poorly."]}, "run_times": {"this_property": ["r²SCAN single point with electric field gradients (12 atoms, 360 k-points): 29 s on 4 vCPUs (Intel Xeon).", "r²SCAN single point (12 atoms, 360 k-points): 35 s on 4 vCPUs (Intel Xeon).", "Together these used 4.3 vCPU-minutes."]}}